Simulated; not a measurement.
{"property": "core-level binding energies and their shifts (XPS)", "surface": "amorphous Ta₂O₅ with 4.7 OH per nm²", "species": "pyridine (pyridine), adsorbed whole. Its N is bonded to 1 Ta of the surface. Within the slab 1 Ta–O bond formed.", "structure_from": "r²SCAN+rVV10 in our DFT code relaxed it, after a search with a learned potential. It's the lowest structure found in which the adsorbate stays whole, and its reactions, which may lead lower, weren't searched for. In that functional it lies at -1.49 eV from the clean slab and the free adsorbate.", "series": ["Core levels after adsorption of pyridine on hydroxylated amorphous oxides, changing the oxide"], "slab": "The slab was cut from a glass that the learned potential PET-MAD-S 1.6 quenched from the melt, and that r²SCAN+rVV10 relaxed to zero stress. Its lower part is held, and carries three split water molecules. That potential placed the water, and annealed the slab, and r²SCAN+rVV10 then chose among several forms. Here its cell has 66 O, 24 Ta, 17 H, 5 C and N in all, on 1.27 nm², which makes 0.79 of the added species per nm². This is one patch of 1.3 nm² of one glass, whose sites differ from each other and from other patches'. The clean face is metastable, as a rearranged form of a slab of 102 atoms lies about 1.0 eV lower in r²SCAN+rVV10.", "definition": "A binding energy is the energy that takes one electron out of that atom's core shell, with the other electrons relaxed and the nuclei held, as in the main line of an X-ray photoelectron spectrum (XPS). It counts from the clean face's vacuum level, with the substrate's own lines held where they are on the clean face, as spectra are aligned in practice. A measured spectrum counts from the sample's Fermi level, and so lies several eV lower, so it's the distances between the lines here, the substrate's included, that compare with one. A shift is this line less the other, so that a positive one is a higher binding energy. Its initial-state part is the change in the depth of the shell's Kohn–Sham level without a hole, and its final-state part is the rest, which is negative where the hole is better screened. Satellites, multiplets and vibrations are left out.", "method": "Plane-wave PAW DFT in VASP 6.6.1, in r²SCAN, HSE06 and PBEsol, all on that one structure, with a cutoff of 450 eV, real-space projectors, Gaussian smearing of 0.05 eV, the Γ point, and the Coulomb kernel cut off across the vacuum. The PAW files are O, Ta_pv, H, C and N_GW. Each energy is the difference of two self-consistent total energies, with and without the hole (ΔSCF). The hole is spherical and has no spin, and the rest of the core is frozen. The runs have no spin. The electron leaves the slab. Our own classical correction turns the thin slab, with a hole in every cell, into a thick solid with one hole. It treats the hole as a charge in a layered dielectric (after Komsa and Pasquarello, Phys. Rev. Lett. 110, 095505, 2013), whose permittivity is the slab's own answer to a field in r²SCAN. With a hole the bands' fillings are held, with few or no empty bands, so VASP's warnings of too few bands and of their order are expected. The energy is minimised until a step gains under 3 meV, or for at most 16 steps (twice, if those still gain over 30), in PBEsol from the ground state's orbitals, and then in each other functional from the last one's. That aims at the state which grows out of the ground state, though where the hole pulls an empty level down, electrons can drift into it. Charges are Bader's, from critic2, and count the hole's own. They're only a rough guide to a shift, since a hole makes its atom's basin swell, and the border between two atoms of one element moves easily. So a species' gain of Bader electrons overstates what the hole draws from the slab, most of all where its atom is bonded to the surface. A bond here is a distance within about 0.4 Å of the sum of two covalent radii.", "scale": "The calculation gives only differences, so each functional is made to match one measured line of each element, which no shift depends on: N 1s at 405.52 eV in NH3 gas (as given by Jana and Herbert, 2023); C 1s at 290.84 eV in CH4 gas (as given by Wang and Chong, 2025); Ta 4f7/2 at 21.6 eV from the Fermi level in tantalum (as given by the X-Ray Data Booklet), with HSE06 made to match r²SCAN on TaCl5 gas instead; O 1s at 539.9 eV in H2O gas (as given by Ozaki et al., 2016). ", "known_errors": "Our lab check was on OH, water and small molecules on oxides, half of them on TiO₂. r²SCAN missed 14 measured shifts between two lines of one element in one sample by 0.30 eV on average, or 11% of their mean size (HSE06 by 0.31 eV and PBEsol by 0.29 eV), and by 1.1 at most, and had the right sign in 14 of the 14 of 0.2 eV or more. It missed 4 distances between lines of unlike elements by 0.34 eV on average, or 0.16% (HSE06 by 0.26 eV and PBEsol by 0.53 eV), and by 0.5 at most. That met our own marks. It had no case like this one, with such a species on this sort of substrate, so these values' errors may be larger. A transition metal's own line in a compound is less sure: r²SCAN missed 6 measured shifts of Ti, Cr, Fe and Co between gases by 0.45 eV on average, or 18% (HSE06 by 0.30 eV). The scale of Ta is set in a metallic crystal, and carries over to other materials less well. On such scales r²SCAN's binding energies of gases were off from measurements by -0.1 to +0.1 eV for Sn, -1.2 to -0.3 eV for Ti, -1.1 to -0.3 eV for Cr, +0.3 to +0.4 eV for Fe and +0.2 to +0.9 eV for Co (at most 0.3%), and no other element was tested. A distance between such a line and another element's has that error too, and shifts between like compounds should be surer. On the molecules by which we chose the PAW files, r²SCAN's shifts differed on average from those of all-electron PySCF, whose whole core relaxes, by 0.04 eV for N (1%; 8 molecules; 0.02 eV in the final-state part alone), 0.05 eV for C (1%; 10 molecules; 0.03 eV in the final-state part alone), 0.19 eV for Ta (6%; 3 molecules; 0.07 eV in the final-state part alone) and 0.03 eV for O (2%; 8 molecules; 0.05 eV in the final-state part alone). In tests on a few insulators and semiconductors, a line moved by 0.03 eV on average and 0.16 at most with the holes twice as far apart, at the same coverage (21 holes, in PBEsol); by 0.03 eV on average and 0.10 at most with a thicker slab (9 holes, in PBEsol); by 0.01 eV on average and 0.08 at most with a finer k-mesh (15 holes, in PBEsol); by 0.03 eV on average and 0.13 at most with a cutoff of 600 eV and exact projectors (9 holes, in r²SCAN). Between our thin slabs of one compound, the distance of the substrate's own lines from each other varies by up to about 0.4 eV (0.7 in SrTiO₃). No shift of a surface species from a free molecule was checked against measurements, and such a one also has the error of the face's vacuum level. The lines are for this coverage, and include the field of the species in the other cells. In three PBEsol tests outside metals, a quarter of the coverage moved a line by 0.14 to 0.37 eV, or 14 to 27% of the species' change to the vacuum level. A line also depends on its structure: bonds 0.02 Å shorter moved one molecule's Hf 4f by 0.22 eV.", "substrate": {"about": "Its own lines are of a hole on one atom near the clean slab's middle, which is only 6 Å under its outermost atoms, moved by their initial-state shifts to the mean of that element's atoms there.", "binding_energy_eV": {"Ta 4f7/2": {"r²SCAN": 31.09, "HSE06": 31.19, "PBEsol": 30.48}, "O 1s": {"r²SCAN": 535.23, "HSE06": 535.32, "PBEsol": 535.34}}, "standard_deviation_of_those_atoms'_levels_in_r²SCAN_eV": {"Ta": 0.24, "O": 0.39}, "electronic_permittivity_in_the_slab's_middle_in_r²SCAN": 4.7, "change_of_the_vacuum_level_from_the_clean_face's_in_r²SCAN_eV": -0.08}, "lines": [{"line": "N 1s", "atom": "N1", "which_is": "N in pyridine, bonded to 2 C, and to Ta of the surface", "atoms_like_it_with_itself": 1, "bond_lengths_ang": {"C": [1.34, 1.34], "surface Ta": [2.33]}, "height_over_the_clean_face's_outermost_heavy_atom_ang": -1.8, "binding_energy_eV": {"r²SCAN": 404.38, "HSE06": 404.47, "PBEsol": 404.44}, "shifts": [{"from": "free pyridine's N bonded to 2 C", "eV": {"r²SCAN": -0.2, "HSE06": -0.14, "PBEsol": -0.24}, "initial-state_part_in_r²SCAN_eV": 1.33, "final-state_part_in_r²SCAN_eV": -1.53}], "in_r²SCAN": {"bader_charge_without_and_with_the_hole_e": [-1.35, -1.21], "species'_gain_of_bader_electrons_with_the_hole": 0.17, "correction_for_the_hole's_images_already_included_eV": 2.5}}, {"line": "C 1s", "atom": "C2", "which_is": "C in pyridine, bonded to H, N and C", "atoms_like_it_with_itself": 2, "bond_lengths_ang": {"H": [1.08], "N": [1.34], "C": [1.38]}, "height_over_the_clean_face's_outermost_heavy_atom_ang": -1.4, "binding_energy_eV": {"r²SCAN": 290.43, "HSE06": 290.54, "PBEsol": 290.42}, "shifts": [{"from": "free pyridine's C bonded to H, N and C", "eV": {"r²SCAN": -0.91, "HSE06": -0.85, "PBEsol": -0.98}, "initial-state_part_in_r²SCAN_eV": 0.44, "final-state_part_in_r²SCAN_eV": -1.35}], "in_r²SCAN": {"bader_charge_without_and_with_the_hole_e": [0.54, -0.7], "species'_gain_of_bader_electrons_with_the_hole": 0.15, "range_of_the_like_atoms'_initial-state_shifts_from_this_one_eV": [0.0, 0.16], "correction_for_the_hole's_images_already_included_eV": 2.53}}, {"line": "C 1s", "atom": "C3", "which_is": "C in pyridine, bonded to H and 2 C", "atoms_like_it_with_itself": 3, "bond_lengths_ang": {"H": [1.08], "C": [1.39, 1.39]}, "height_over_the_clean_face's_outermost_heavy_atom_ang": -0.3, "binding_energy_eV": {"r²SCAN": 289.98, "HSE06": 290.05, "PBEsol": 290.02}, "shifts": [{"from": "free pyridine's C bonded to H and 2 C (the one at 290.70 eV in r²SCAN, 1.39 and 1.39 Å from its heavy neighbours)", "eV": {"r²SCAN": -0.72, "HSE06": -0.69, "PBEsol": -0.79}, "initial-state_part_in_r²SCAN_eV": 0.45, "final-state_part_in_r²SCAN_eV": -1.17}], "in_r²SCAN": {"bader_charge_without_and_with_the_hole_e": [0.04, -1.23], "species'_gain_of_bader_electrons_with_the_hole": 0.12, "range_of_the_like_atoms'_initial-state_shifts_from_this_one_eV": [-0.13, 0.27], "correction_for_the_hole's_images_already_included_eV": 2.6}}, {"line": "Ta 4f7/2", "atom": "Ta4", "which_is": "surface Ta bonded to 5 O, and to N of the species", "atoms_like_it_with_itself": 1, "bond_lengths_ang": {"O": [1.9, 1.95, 1.96, 1.97, 1.98], "species N": [2.33]}, "height_over_the_clean_face's_outermost_heavy_atom_ang": -3.7, "binding_energy_eV": {"r²SCAN": 30.8, "HSE06": 30.88, "PBEsol": 30.21}, "shifts": [{"from": "the substrate's own line", "eV": {"r²SCAN": -0.28, "HSE06": -0.31, "PBEsol": -0.27}, "initial-state_part_in_r²SCAN_eV": -0.22, "final-state_part_in_r²SCAN_eV": -0.06}], "in_r²SCAN": {"bader_charge_without_and_with_the_hole_e": [2.93, 2.8], "correction_for_the_hole's_images_already_included_eV": 2.21}}, {"line": "O 1s", "atom": "O5", "which_is": "surface O bonded to H and 3 Ta", "atoms_like_it_with_itself": 1, "bond_lengths_ang": {"H": [0.97], "Ta": [2.22, 2.3, 2.36]}, "height_over_the_clean_face's_outermost_heavy_atom_ang": -2.5, "binding_energy_eV": {"r²SCAN": 536.91, "HSE06": 536.98, "PBEsol": 536.89}, "shifts": [{"from": "the substrate's own line", "eV": {"r²SCAN": 1.67, "HSE06": 1.66, "PBEsol": 1.55}, "initial-state_part_in_r²SCAN_eV": 0.79, "final-state_part_in_r²SCAN_eV": 0.88}], "in_r²SCAN": {"bader_charge_without_and_with_the_hole_e": [-1.32, -0.86], "correction_for_the_hole's_images_already_included_eV": 2.3}}, {"line": "Ta 4f7/2", "atom": "Ta6", "which_is": "surface Ta bonded to 6 O", "atoms_like_it_with_itself": 1, "bond_lengths_ang": {"O": [1.87, 1.9, 1.92, 1.96, 2.15, 2.3]}, "height_over_the_clean_face's_outermost_heavy_atom_ang": -3.8, "binding_energy_eV": {"r²SCAN": 31.06, "HSE06": 31.14, "PBEsol": 30.45}, "shifts": [{"from": "the substrate's own line", "eV": {"r²SCAN": -0.03, "HSE06": -0.05, "PBEsol": -0.03}, "initial-state_part_in_r²SCAN_eV": -0.09, "final-state_part_in_r²SCAN_eV": 0.06}], "in_r²SCAN": {"bader_charge_without_and_with_the_hole_e": [2.92, 2.81], "correction_for_the_hole's_images_already_included_eV": 2.2}}], "agreement_of_the_functionals": {"shifts_whose_sign_they_agree_on": 5, "shifts_whose_sign_they_disagree_on": 0, "other_shifts_within_0.1_eV_of_zero_in_one_or_more": 1, "their_mean_span": "0.09 eV, or 14% of the shifts' mean size"}, "clean_face's_top_atoms'_binding_energies_in_r²SCAN_eV": ["O bonded to H and Ta, 1.2 Å deep: 535.55", "O bonded to H and Ta, 0.3 Å deep: 537.35", "Ta bonded to 5 O, 3.6 Å deep: 30.95", "O bonded to H and 2 Ta, 1.8 Å deep: 536.95", "O bonded to 2 Ta, 3.0 Å deep: 535.31", "Ta bonded to 6 O, 2.8 Å deep: 30.89", "O bonded to 3 Ta, 2.8 Å deep: 535.59"], "structure": {"about": "In Å, with z along the outward normal. The atoms with lines are numbered, and the rest of the species and the slab's nearest atoms follow.", "cell_ang": [[11.128, 0.0, 0.0], [-0.443, 11.412, 0.0], [0.0, 0.0, 23.0]], "atoms": ["N1 0.00 0.00 0.00", "C2 -0.20 1.28 0.34", "C3 -1.80 -0.63 1.43", "Ta4 1.19 -0.38 -1.97", "O5 4.42 -2.57 -0.76", "Ta6 6.28 -2.04 -2.02", "C -2.03 0.70 1.75", "C -0.78 -0.94 0.54", "C -1.21 1.67 1.20", "H -2.84 0.98 2.42", "H -2.41 -1.43 1.84", "H -0.58 -1.96 0.23", "H 0.45 2.02 -0.12", "H -1.34 2.73 1.40", "H 4.75 -3.08 -0.01", "O 7.86 -1.18 -2.51", "O 1.89 -1.11 -3.57", "O 5.04 -0.61 -2.09", "O 5.86 -2.81 -3.72", "O 1.27 1.50 -2.50", "O 2.74 0.11 -0.89", "O 6.88 -3.73 -1.22", "O -0.66 0.06 -2.52", "O 1.31 -2.18 -1.15", "O 6.42 -1.24 -0.03", "Ta 4.41 -0.41 -0.23", "O 0.07 4.23 -0.41", "Ta 2.39 -3.71 -1.15", "H 7.13 -0.59 0.09", "H 3.23 -1.98 1.45", "O 3.06 -3.32 -2.91", "O 3.77 -1.17 1.39", "O 3.84 -5.18 -0.87", "H 0.67 4.72 0.16", "O 2.44 -3.65 0.84", "H 2.90 -4.36 1.29", "O -0.85 -2.25 -3.47", "Ta -0.33 1.89 -3.50"]}, "run_times": ["the ground state of a slab in VASP, in PBEsol and then r²SCAN and then HSE06, with its answer to a field (113 atoms): 1,071 s on 16 vCPUs (Intel Xeon).", "a core hole of a slab in VASP, in PBEsol and then r²SCAN and then HSE06, 6 runs (113 atoms): 633 to 1,371 s each on 16 vCPUs (AMD EPYC)."]}